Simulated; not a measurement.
{"formula": "La3RhAl3Ge2", "space_group": "P-62m", "property": "electric field gradients and quadrupole couplings", "method": {"name": "r²SCAN", "program": "dft", "known_error": "In our tests on 74 crystals, 83 quadrupole couplings of various elements lay typically 10% from the measured ones, and within 25% four times in five, though small ones can be far off."}, "notes": ["The gradients are for atoms at rest. Vzz is the tensor's principal value of largest size. A coupling is the size of eQVzz/h, for the isotope's tabulated quadrupole moment Q (Stone, IAEA, INDC(NDS)-0833, 2021)."], "caution": "Some of these results are doubtful; see the notes after them.", "structure": {"cell": {"a": 7.295, "c": 4.405}, "sites": [["La", "3f", 0.4098, 0, 0], ["Rh", "1a", 0, 0, 0], ["Al", "3g", 0.7815, 0, 0.5], ["Ge", "2d", "1/3", "2/3", 0.5]], "relaxed_in": "r²SCAN", "starting_structure": "a calculated one from the Alexandria database"}, "values": {"sites": {"La": {"Vzz_1e21_V_per_m2": -3.64, "asymmetry": 0.46, "isotope": "139La", "quadrupole_coupling_size_MHz": 18.2, "highest_NQR_line_MHz": 3.81}, "Rh": {"Vzz_1e21_V_per_m2": 2.44, "asymmetry": 0.0}, "Al": {"Vzz_1e21_V_per_m2": -2.89, "asymmetry": 0.13, "Vzz_axis": "along c", "isotope": "27Al", "quadrupole_coupling_size_MHz": 10.2, "highest_NQR_line_MHz": 3.06}, "Ge": {"Vzz_1e21_V_per_m2": -13.5, "asymmetry": 0.0, "isotope": "73Ge", "quadrupole_coupling_size_MHz": 64.2, "highest_NQR_line_MHz": 10.7}}}, "ground_state": {"method": "r²SCAN", "program": "dft", "energy_above_hull_meV_per_atom": 55, "magnetic_order": "none"}, "notes_on_the_results": {"notes": ["By Löwdin's projections, Al's p orbital along the axis of Vzz holds 0.85 electrons, and the two across it 0.64 each on average. These counts move charge from anions to cations, so they compare only between sites with like neighbours, and to about 0.03 electron. In our tests such counts followed large changes of a gradient, but not always those of about 10%.", "At La, Rh and Ge, a coarser mesh of k-points may change the gradient by up to a quarter, or by 0.04 × 10²¹ V/m² where it is small."]}, "run_times": {"this_property": ["r²SCAN single point with electric field gradients (9 atoms, 2,299 k-points): 22 s on 16 vCPUs (AMD EPYC).", "r²SCAN single point with electric field gradients (9 atoms, 1,215 k-points): 41 s on 4 vCPUs (AMD EPYC).", "r²SCAN single point (9 atoms, 539 k-points): 31 s on 4 vCPUs (AMD EPYC).", "Together these used 11 vCPU-minutes."]}}